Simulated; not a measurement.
{"formula": "BaSbF6", "space_group": "C2/m", "property": "magnetic ground state among collinear orders", "method": {"name": "r²SCAN", "program": "dft", "known_error": "On insulators without a U in our tests, it told rightly whether a magnet has a net moment or is an antiferromagnet in 124 of 135, missed measured ordered moments by 0.4 μB on average, and gave an order to 9 of 22 that really have none. Its competing phases and elements may have used any of our builds. Put on one zero, their energies agreed within 0.13 meV per atom in nine of ten, but about one magnetic run in fifty ended in another state."}, "notes": ["The moments are spins alone, and a site's is that within a sphere whose radius is about 0.4 of its atom's shortest bond.", "A label such as F1 counts that element's sites, in the structure's order.", "The values with spin–orbit coupling rest on a further run, with no atom moved and the spins started along c. All the others leave it out."], "caution": "Some of these results are doubtful; see the notes after them.", "values": {"magnetic_order": "antiferromagnetic", "kind_of_order_is_decided_in_this_method": true, "net_moment_μB_per_formula_unit": 0.0, "site_moments_μB": {"Sb": [0.17, -0.17], "F1": [0.09, -0.09], "F2": [0.09, -0.09]}, "with_spin_orbit": {"sizes_of_spin_moments_μB": {"Sb": 0.17}}, "without_it_on_the_same_k_points": {"sizes_of_spin_moments_μB": {"Sb": 0.17}}, "list_of_orders": [{"order": "the ground state's order (spins opposed in 3/5 of the Sb–Sb pairs at 6.53 Å and none at 6.55 Å)", "energy_meV_per_magnetic_atom": -1.5}, {"order": "spins opposed in 2/5 of the Sb–Sb pairs at 6.53 Å and all at 6.55 Å", "energy_meV_per_magnetic_atom": -1.5}, {"order": "parallel spins", "energy_meV_per_magnetic_atom": 0}, {"order": "spins opposed in 3/5 of the Sb–Sb pairs at 6.53 Å and all at 6.55 Å", "energy_meV_per_magnetic_atom": 0.0}]}, "structure": {"cell": {"a": 11.282, "b": 6.553, "c": 6.517, "beta": 125.19}, "sites": [["Ba", "2a", 0, 0, 0], ["Sb", "2d", 0, 0.5, 0.5], ["F", "4i", 0.2805, 0, 0.2466], ["F", "8j", 0.0171, 0.2802, 0.2975]], "relaxed_in": "r²SCAN", "starting_structure": "a calculated one from the Alexandria database"}, "ground_state": {"method": "r²SCAN", "program": "dft", "energy_above_hull_meV_per_atom": 193}, "notes_on_the_results": {"notes": ["By their coarse meshes of k-points, the list's energies can be several meV off.", "Spins are parallel out to 2.88 Å, and opposed in half of the F1–F2 pairs at 3.67 Å and in half of the F2–F2 pairs at 3.67 Å. The spins form (001) layers 1.2 to 2.9 Å apart, three up and three down.", "This is the lowest state found from seven collinear starts. The list's distances and energies, per Sb or F atom, are from rougher runs with fewer k-points, on the structure relaxed from parallel spins. With the full k-points, and relaxed only where that promised a gain, this state lies 1.5 meV per Sb or F atom below parallel spins. Relaxing this order promised next to no gain, so its structure is the one to which the parallel start relaxed. The list leaves out further states, from 0.0 up.", "Where a spin is spread over several atoms, as here, the gap in r²SCAN was typically about half of HSE06's in our tests.", "By the formula's charges, its Sb has a partly filled s shell, so in the real crystal those ions may split into two valences, and have no moments. In our tests the lowest forms of BaBiO₃, SrBiO₃ and BiO₂ had two Bi sites and no moments."]}}